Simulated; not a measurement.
{"formula": "CsCeFeSe3", "space_group": "Cmcm", "property": "electric field gradients and quadrupole couplings", "method": {"name": "r²SCAN+rVV10", "program": "dft", "known_error": "In our tests on 74 crystals, none a known magnet or with a U, 83 quadrupole couplings lay typically 10% from the measured ones, but small ones can be far off, and in four salts with nearly degenerate d orbitals Fe's Mössbauer splittings were mostly 1.6 to 3 times too large."}, "notes": ["The gradients are for atoms at rest. Vzz is the tensor's principal value of largest size. A coupling is the size of eQVzz/h, for the isotope's tabulated quadrupole moment Q (Stone, IAEA, INDC(NDS)-0833, 2021). A site's number counts its element's sites in the structure's order.", "Spin–orbit coupling is left out, which can move the gradients at and beside Ce. In our tests it moved some heavy elements' by next to nothing, and Bi's in Bi₂Se₃ by over half.", "The gradients are those of the magnetic state, whose order, uneven filling of the orbitals or slight distortion can give a site a gradient or an asymmetry that the structure's symmetry forbids. Where it makes a site's atoms differ, the largest is given. An NQR line leaves out the hyperfine field of that order, which would split it.", "The remaining notes are on the crystal's structure and ground state.", "r²SCAN leaves the 4f electron of trivalent Ce at the Fermi level, which can make an insulator a metal. A partly filled 4f shell has several states in r²SCAN, and a calculation can end in one that is up to 0.1 eV per atom above the lowest.", "r²SCAN+rVV10 can give a metal moments that are too large, or that the real one lacks, and can choose the wrong order.", "r²SCAN puts the magnetic metals Cr, Fe and Co too low in energy beside many of their compounds, so this crystal's energy above the hull may be too high."], "caution": "Some of these results are doubtful; see the notes after them.", "structure": {"cell": {"a": 4.241, "b": 15.867, "c": 11.066}, "sites": [["Cs", "4c", 0, 0.2592, 0.25], ["Ce", "4a", 0, 0, 0], ["Fe", "4c", 0, 0.5313, 0.25], ["Se", "4c", 0, 0.9429, 0.25], ["Se", "8f", 0, 0.3808, 0.5686]], "relaxed_in": "r²SCAN+rVV10", "starting_structure": "a calculated one from the Alexandria database"}, "values": {"sites": {"Cs": {"Vzz_1e21_V_per_m2": 4.46, "asymmetry": 0.88, "Vzz_axis": "along a", "isotope": "133Cs", "quadrupole_coupling_size_MHz": 0.37, "highest_NQR_line_MHz": 0.073}, "Ce": {"Vzz_1e21_V_per_m2": null}, "Fe": {"Vzz_1e21_V_per_m2": 13.6, "asymmetry": 0.72}, "Se1": {"Vzz_1e21_V_per_m2": 10.0, "asymmetry": 0.83}, "Se2": {"Vzz_1e21_V_per_m2": 9.51, "asymmetry": 0.33}}}, "ground_state": {"method": "r²SCAN+rVV10", "program": "dft", "energy_above_hull_meV_per_atom": 43, "magnetic_order": "ferrimagnetic", "kind_of_order_is_decided_in_this_method": false}, "notes_on_the_results": {"notes": ["In 10²¹ V/m², Vzz comes out as −5.49 (asymmetry 0.81) at Ce. That isn't given as a value, since the f shell may be partly filled, and this calculation can't be relied on for which of its orbitals are filled.", "At Fe, Se1 and Se2, a coarser mesh of k-points may change the gradient by up to a quarter, or by 0.04 × 10²¹ V/m² where it is small.", "Where the asymmetry is near 1, Vzz's sign and axis say little.", "The remaining notes are on the crystal's structure and ground state.", "The magnetic order is undecided, since the lowest states are too close to rank with confidence.", "The ground state's bands, in r²SCAN+rVV10, touch or overlap only slightly, and that functional can close a real gap."]}, "run_times": {"this_property": ["r²SCAN+rVV10 single point with electric field gradients, 2 runs (12 atoms, spin-polarised): 2.2 min (288 k-points) and 5.2 min (480 k-points) on 16 vCPUs (Intel Xeon)."]}}